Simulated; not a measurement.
{"material": "amorphous Ge₃₆Se₃₂Te₃₂", "family": "selector and phase-change alloys", "design": {"base": "Ge", "second": "Te", "second_percent": 32, "third": "Se", "third_percent": 32, "fourth": null, "fourth_percent": 0}, "nominal_atomic_percent": {"Ge": 36.0, "Se": 32.0, "Te": 32.0}, "method": "A learned potential (a NEP) cooled 6 melts of about 100 atoms (starting temperature 1200 K) at 0.7 K/ps, under 0.3 GPa, and another, PET-MAD, annealed them. r²SCAN+rVV10 then relaxed each glass's atoms and volume at 0 K. The melts were cooled under a load, which was chosen to bring six trial glasses near their measured densities. So fast a quench leaves more disorder than a real glass has, and the composition may really crystallise or unmix. VASP then calculated the cells in r²SCAN+rVV10 at one k-point, without spin. A cell counts as relaxed if no force is over 0.15 eV/Å. A learned potential proposes how the ions follow a strain or a field, and directions in which it slides are pinned. That can leave one cell's modulus a fifth too high. The moduli are Voigt's averages, an upper bound. Neighbours are counted within 0.4 Å of the sum of their covalent radii but not across four-membered rings, and their means are over the atoms. The mean bond length averages each kind of bond's median. The formation energy is from the elements' crystals and molecules, whose runs had their own cutoff and k-meshes, with no correction. The electrons' responses are plain r²SCAN's. The spectrum is of independent electrons on a finer mesh, with the empty bands raised by HSE06's shift. Tauc's line is fitted where α is 100,000 to 400,000 per cm. The index is at 1550 nm, from that spectrum alone. The index leaves out the defects' absorption, below the Tauc gap or under 0.25 eV in r²SCAN. A nearly gapless cell's index can be a fifth from the others'.", "check_against_measurements": {"summary": "Against measurements on chalcogenide films and glasses, this method's mean error, and its root-mean-square error in a change, were: density 3% low and 4% (32 cases, and 1 with no value); Young's modulus 14% low and 20% (32 cases); index 7% high and 11% (18 cases); dielectric constant κ 4% high and 24% (8 cases, and 2 with no value); Tauc gap 22% low and 29% (27 cases). Over amorphous materials of all sorts, they were 1% high and 2% for 50 bond lengths, and 1% high and 13% for 53 coordination numbers. Between like materials the Tauc gap did no better than predicting no change. There were too few cases to judge dielectric constant κ. No formation energy or thermal conductivity was compared.", "properties": {"density": {"bar": "met", "least_change_taken_as_resolved": "10%"}, "Young's modulus": {"bar": "missed, with an error in a change of 20%, against a bar of 13% and 44% for predicting no change", "least_change_taken_as_resolved": "22%"}, "refractive index": {"bar": "missed, with an error in a change of 11%, against a bar of 3.5% and 22% for predicting no change", "least_change_taken_as_resolved": "13%"}, "mean bond length": {"bar": "missed, with an error in a change of 2.7% among films, against a bar of 2% and 22% for predicting no change", "least_change_taken_as_resolved": "4%"}, "mean coordination number": {"bar": "missed, with an error in a change of 13% (15% among films), against a bar of 10% and 69% for predicting no change", "least_change_taken_as_resolved": "17%"}}, "failed": {"Tauc gap, between like materials": "an error in a change of 29%, against a bar of 9% and 24% for predicting no change"}}, "remarks": ["Tauc's line is fitted to the cells' mean r²SCAN spectrum of independent electrons, raised by that much, where α is 100,000 to 400,000 cm⁻¹."], "density_g_per_cm3": {"mean": 4.832, "standard_error": 0.032, "cells": 6}, "youngs_modulus_gpa": {"mean": 19.009, "standard_error": 0.853, "cells": 6}, "refractive_index": {"mean": 3.308, "standard_error": 0.045, "cells": 4}, "static_dielectric_constant": {"mean": 15.416, "standard_error": 0.745, "cells": 4}, "tauc_gap_ev": {"mean": 0.845, "standard_error": 0.06, "cells": 4}, "mean_coordination": {"mean": 2.727, "standard_error": 0.01, "cells": 6}, "mean_bond_length_angstrom": {"mean": 2.525, "standard_error": 0.003, "cells": 6}, "formation_energy_ev_per_atom": {"mean": -0.066, "standard_error": 0.001, "cells": 6}, "reuss_lower_bound_on_youngs_modulus_gpa": 16.258, "neighbours": {"Ge": {"Ge": {"number": 0.213, "median_distance_angstrom": 2.535}, "Se": {"number": 1.861, "median_distance_angstrom": 2.395}, "Te": {"number": 1.62, "median_distance_angstrom": 2.642}}, "Se": {"Ge": {"number": 2.094, "median_distance_angstrom": 2.395}, "Te": {"number": 0.026, "median_distance_angstrom": 2.571}}, "Te": {"Ge": {"number": 1.823, "median_distance_angstrom": 2.642}, "Se": {"number": 0.026, "median_distance_angstrom": 2.571}, "Te": {"number": 0.396, "median_distance_angstrom": 2.8}}}, "spectrum": {"note": "Near and below the gap it includes the defect states that so fast a quench leaves.", "photon_energy_ev": [0.3, 0.8, 1.3, 1.8, 2.3, 2.8, 3.3, 3.8], "epsilon_2": [0.0, 0.009, 2.203, 5.752, 7.945, 8.527, 8.982, 9.6]}, "notes_on_the_results": {"remarks": ["HSE06's highest filled and lowest empty levels at Γ, which may be a defect's, lie 1.15, 0.94, 0.92, 0.95 eV apart in the cells. It puts the six levels on each side of the gap 0.40 eV further apart, on average, than r²SCAN does.", "The cells' own indices are 3.231, 3.349, 3.414, 3.234, and those cells' mean density is 4.822 g/cm³."]}, "run_times": ["melt and quench on a learned NEP in LAMMPS, and an anneal on PET-MAD-S 1.6, 6 runs (100 atoms): 980 to 1,130 s each on 4 vCPUs (AMD EPYC).", "r²SCAN+rVV10 relaxation in VASP, 6 runs (100 atoms): 590 to 2,895 s each on 16 vCPUs (AMD EPYC).", "r²SCAN response to a field in VASP, 4 runs (100 atoms): 1,238 to 2,182 s each on 16 vCPUs (AMD EPYC, Intel Xeon).", "r²SCAN+rVV10 force constants in VASP, 4 runs (100 atoms): 425 to 719 s each on 16 vCPUs (AMD EPYC, Intel Xeon).", "r²SCAN+rVV10 elastic constants in VASP, 6 runs (100 atoms): 661 to 1,434 s each on 16 vCPUs (AMD EPYC, Intel Xeon).", "HSE06 levels in VASP, 4 runs (100 atoms): 146 to 320 s each on 16 vCPUs (AMD EPYC).", "r²SCAN optical spectrum in VASP, 4 runs (100 atoms): 413 to 926 s each on 16 vCPUs (AMD EPYC)."]}